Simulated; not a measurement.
{"material": "KSbO₃/CaZr₀.₇₅Ti₀.₂₅O₃ on KSbO₃(001)", "family": "junctions of perovskite oxides", "design": {"substrate": "KSbO3", "face": "001", "first": "KSbO3", "second": "CaZr0.75Ti0.25O3"}, "method": "PAW at 520 eV. Each layer is relaxed in r²SCAN as a strained bulk crystal. Its band edges are those of a dielectric-dependent hybrid, which is PBE0 with its share of exact exchange set once to the inverse of the layer's electronic permittivity in r²SCAN. r²SCAN adds the shifts from a finer k-mesh and from spin–orbit coupling. The potentials at the atoms of an r²SCAN superlattice line up the two layers, whose middles are held while the interfaces relax, and the barriers are the mean of its two interfaces'.", "check_against_measurements": {"summary": "The barrier for holes was compared with five measured junctions (Schafranek et al., 2011; Treske et al., 2015; Baniecki et al., 2017; Kim et al., 2019; Hoffmann et al., 2026), which are too few for a verdict. Two of the five are photoemission values that their authors think 0.3 and 0.4 eV too small, and two more junctions were left out since laboratories disagree. Its mean error was 0.58 eV in a value, more than the measured values' mean size of 0.34 eV, and 0.43 eV in a change between two junctions, which beats predicting no change (0.73 eV) only through one of the five. Two barriers calculated as 1.1 eV were measured as 0.16 and 0.30 eV, and one calculated as −0.54 eV as 0.15 eV. HSE06, which hadn't been chosen beforehand, did better on the same five, with 0.37 eV in a value and 0.16 eV in a change. The barrier for electrons did worse than predicting no change, with a mean error of 1.2 eV on six junctions, whose values were derived from valence offsets and gaps, or from tunnelling fits that their authors call underestimates (Kim et al., 2017 and 2019; Cho et al., 2021). Alloys and the gaps are unchecked.", "properties": {"barrier for holes": {"bar": "missed, with too few cases, an error in a change of 0.43 eV, against a bar of 0.35 and 0.73 for predicting no change, and an error in a value of 0.58 eV, against a bar of 0.17", "least_change_taken_as_resolved": "0.75 eV"}}, "failed": {"barrier for electrons": "an error in a change of 0.83 eV, against a bar of 0.13 and 0.27 for predicting no change"}}, "no_result": "A layer has next to no gap in r²SCAN, so it has no permittivity to set the hybrid by.", "run_times": ["r²SCAN relaxation of a strained layer in the DFT code, 4 runs (20 atoms): 31 to 98 s each on 16 vCPUs (AMD EPYC, Intel Xeon).", "r²SCAN bands and permittivity of a strained layer in the DFT code, with no result: 6 s on 16 vCPUs (AMD EPYC).", "r²SCAN bands and permittivity of a strained layer in the DFT code (20 atoms): 185 s on 16 vCPUs (Intel Xeon).", "r²SCAN relaxation of the superlattice (120 atoms): 417 s on 16 vCPUs (Intel Xeon)."]}